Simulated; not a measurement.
{"formula": "Ba4Ag4Si2Te9", "space_group": "Pbam", "property": "refractive index and optical absorption", "method": {"name": "r²SCAN+rVV10 by independent particles, moved to HSE06's gap, without excitons, local fields, phonons or spin–orbit coupling", "program": "dft", "known_error": "In our tests on 54 crystals with direct gaps over 1.2 eV, it missed the refractive index measured below the gap by 3% on average, while Abbe numbers were about a quarter too high, and absorption near the edge was often only half the measured."}, "notes": ["If p, d or f levels of Te form a band edge, spin–orbit coupling mixes them, which can brighten a weak or forbidden transition, though not one that parity forbids, and can shrink the spread between polarisations.", "The onsets share the error of HSE06's gap. In our tests on 80 compounds of Cu or Ag, HSE06 missed the measured gap by 0.35 eV on average, and was usually too narrow.", "The remaining notes are on the crystal's structure and ground state.", "r²SCAN+rVV10 puts Cu's and Ag's filled d levels too high, so such a compound's gap is typically 0.6 to 1.1 eV too narrow, and can close."], "caution": "Some of these results are doubtful; see the notes after them.", "structure": {"cell": {"a": 8.658, "b": 13.598, "c": 10.249}, "sites": [["Ag", "4e", 0, 0, 0.1386], ["Ag", "4g", 0.2333, 0.1212, 0], ["Ba", "8i", 0.1186, 0.3246, 0.2407], ["Si", "4h", 0.078, 0.07, 0.5], ["Te", "2c", 0, 0.5, 0], ["Te", "4g", 0.0835, 0.8129, 0], ["Te", "4h", 0.0979, 0.785, 0.5], ["Te", "8i", 0.2448, 0.0632, 0.298]], "relaxed_in": "r²SCAN+rVV10", "starting_structure": "a calculated one from the Open Quantum Materials Database"}, "values": {"refractive_index_at_long_wavelengths": 2.94, "electronic_permittivity": 8.62, "refractive_index_at_589_nm": 3.54, "refractive_index_at_589_nm_by_polarisation": {"along a": 3.49, "along b": 3.53, "along c": 3.64}, "birefringence_at_long_wavelengths": 0.09, "birefringence_at_589_nm": 0.149, "abbe_number": null, "onset_of_direct_absorption_at_1_per_μm_eV": 1.63, "onset_above_band_gap_eV": 0.66, "onset_of_direct_absorption_at_10_per_μm_eV": 2.18, "direct_absorption_at_589_nm_per_μm": 8.1, "efficiency_of_an_ideal_solar_cell_0.5_μm_thick_by_direct_absorption_percent": 15.2}, "ground_state": {"method": "r²SCAN+rVV10", "program": "dft", "energy_above_hull_meV_per_atom": 0, "magnetic_order": "none"}, "notes_on_the_results": {"notes": ["Every transition is moved up by 0.38 eV, which makes the least direct gap 1.39 eV, as in HSE06. The band gap in HSE06 is 0.97 eV, and without phonons nothing is absorbed between the two.", "The transition across r²SCAN+rVV10's least direct gap, at Γ, is weak: its Kane energy 2|p|²/m is 0.04 eV, as a mean over polarisations (0.13 along a, 0.00 along b and 0.00 along c). The first transition at that point whose mean Kane energy is 1 eV or more lies 0.21 eV higher.", "Some polarisation reaches 1 per μm at 1.60 eV, and at 2.07 eV all of them do, a spread of 0.47 eV. By axis, it is first reached at 2.07 eV along a, 1.60 eV along b and 1.80 eV along c.", "Up to 8 eV, the mean ε₂, smoothed, has a peak of 11 at 4.8 eV.", "Light of 589 nm lies above the direct gap, so the index there is the real part of a complex one, which we haven't tested and which can change fast with the wavelength. The mean index doesn't rise from 656 nm to 486, where it is 3.46 and 3.39, so it has no Abbe number.", "Sunlight (AM1.5G) offers 49.7 mA/cm² above the band gap of 0.97 eV, of which a film 500 nm thick on a mirror, with no reflection at its front, absorbs 24.7 by direct transitions. With only the radiative loss of a perfect absorber with that gap, a film's efficiency would be 15.2%. With so indirect a gap a real film also absorbs with a phonon's help, as silicon does, and could be far more efficient.", "Spin–orbit coupling, which is left out, narrows the least direct gap by 0.10 eV, and may move the onsets by as much."]}, "run_times": {"this_property": ["HSE06 single point with band energies (38 atoms, 4 k-points, bands at 4 k-points): 66 s on 32 vCPUs (AMD EPYC).", "HSE06 single point (38 atoms, 4 k-points): 3.1 min on 32 vCPUs (AMD EPYC).", "r²SCAN+rVV10 single point with independent-particle optics (38 atoms, 36 k-points, 248 empty bands): 52 min on 16 vCPUs (AMD EPYC).", "r²SCAN+rVV10 single point with independent-particle optics (38 atoms, 36 k-points, 1 k-point for the optics, 101 empty bands): 10 s on one H100 GPU.", "Together these used 16 vCPU-hours and 10 s of an H100."]}}